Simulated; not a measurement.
{"formula": "K2BeSnF6", "space_group": "P1", "property": "refractive index and optical absorption", "method": {"name": "r²SCAN by independent particles, moved to HSE06's gap, without excitons, local fields, phonons or spin–orbit coupling", "program": "dft", "known_error": "In our tests on 54 crystals with direct gaps over 1.2 eV, it missed the refractive index measured below the gap by 3% on average, while Abbe numbers were about a quarter too high, and absorption near the edge was often only half the measured."}, "notes": ["The onsets rest on HSE06's gap, which is too narrow in such halides, and leave out excitons, which lower a real edge and so take back part of that error. In our tests on five, that gap lay from 1.5 eV under the measured edge of absorption to 0.3 above it.", "Coordinates of k are in the reciprocal axes of the conventional cell.", "The remaining notes are on the crystal's structure and ground state.", "The gap of a halide in r²SCAN is typically 25 to 35% too narrow, by our tests."], "caution": "The crystal's structure or ground state is in some doubt; see the notes after the results.", "structure": {"cell": {"a": 5.068, "b": 6.213, "c": 7.001, "alpha": 91.21, "beta": 104.41, "gamma": 119.89}, "sites": [["K", "1a", 0, 0, 0], ["K", "1a", 0.4154, 0.2085, 0.6169], ["Be", "1a", 0.2414, 0.6537, 0.8209], ["Sn", "1a", 0.4468, 0.7169, 0.3523], ["F", "1a", 0.1232, 0.8275, 0.3172], ["F", "1a", 0.4611, 0.7948, 0.6847], ["F", "1a", 0.2102, 0.4005, 0.8456], ["F", "1a", 0.4288, 0.8355, 1.0353], ["F", "1a", 0.7945, 1.0812, 0.4309], ["F", "1a", 0.9305, 0.6483, 0.7432]], "relaxed_in": "r²SCAN", "starting_structure": "a calculated one from the Alexandria database"}, "values": {"refractive_index_at_long_wavelengths": 1.46, "electronic_permittivity": 2.14, "refractive_index_at_589_nm": 1.48, "refractive_index_at_589_nm_by_polarisation": {"at 12° from b": 1.47, "nearly perpendicular to the ab plane": 1.49, "at 40° from a": 1.49}, "birefringence_at_long_wavelengths": 0.015, "birefringence_at_589_nm": 0.019, "abbe_number": 39, "onset_of_direct_absorption_at_1_per_μm_eV": 5.95, "onset_above_band_gap_eV": 0.04, "onset_of_direct_absorption_at_10_per_μm_eV": 6.0, "direct_absorption_at_589_nm_per_μm": 0, "efficiency_of_an_ideal_solar_cell_0.5_μm_thick_by_direct_absorption_percent": 0.0}, "ground_state": {"method": "r²SCAN", "program": "dft", "energy_above_hull_meV_per_atom": 52, "magnetic_order": "none"}, "notes_on_the_results": {"notes": ["Every transition is moved up by 0.72 eV, which makes the least direct gap 5.95 eV, as in HSE06. The band gap in HSE06 is 5.91 eV, and without phonons nothing is absorbed between the two.", "The transition across r²SCAN's least direct gap, at the zone-boundary point k = (0.5, 0, −0.5), is allowed: its Kane energy 2|p|²/m is 2.27 eV, as a mean over polarisations.", "Some polarisation reaches 1 per μm at 5.95 eV, and at 6.28 eV all of them do, a spread of 0.33 eV. The first polarisation lies at 28° from a and the last nearly perpendicular to the ab plane, 85° apart.", "Up to 13 eV, the mean ε₂, smoothed by 0.1 eV, has peaks of 2.5 at 6.5 eV, 2.1 at 6.9 eV and 1.1 at 9.7 eV.", "The remaining notes are on the crystal's structure and ground state.", "The crystal's relaxation moved far from the starting structure."]}, "run_times": {"this_property": ["HSE06 single point with band energies (10 atoms, 36 k-points, bands at 6 k-points): 20 s on 16 vCPUs (Intel Xeon).", "r²SCAN single point with independent-particle optics (10 atoms, 100 k-points, 50-point k-mesh for the optics, 75 bands, k·p interpolation between the k-points): 64 s on 4 vCPUs (Intel Xeon).", "r²SCAN single point with independent-particle optics (10 atoms, 100 k-points, 1 k-point for the optics, 23 empty bands): 56 s on 4 vCPUs (Intel Xeon).", "Together these used 13 vCPU-minutes."]}}